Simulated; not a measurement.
{"formula": "CdZnSe2", "space_group": "P3m1", "property": "point defect", "of": {"defect": "interstitial Se"}, "method": {"name": "r²SCAN+rVV10 supercell at one k-point, searched from several starting structures in PBEsol, corrected for its size, and set against HSE06's band edges", "program": "VASP 6.6.1, with our DFT code for the band edges and the permittivity, and pydefect 0.10.1 for the correction"}, "notes": ["Charges from +2 to −2 were calculated, in a supercell of 48 atoms whose images lie 10.7 Å apart. There, at one mean-value k-point, away from Γ, VASP relaxed 17 defect structures with PBEsol, and then, with r²SCAN+rVV10, the best at each charge that the defect held. A relaxation stops, often at its first step in the second functional, once it is predicted to gain under 4 meV more in the first or 8 meV in the second, and that gain is counted. One that runs out of steps may have up to 50 meV left. The size correction (after Kumagai and Oba) uses a static permittivity of 9.5 to 9.7 by axis.", "The remaining notes are on the crystal's structure and ground state.", "The gap in r²SCAN+rVV10 is typically 20 to 30% too narrow, by our tests."], "caution": "Some of these results are doubtful; see the notes after them.", "structure": {"cell": {"a": 4.13, "c": 6.857}, "sites": [["Cd", "1a", 0, 0, 0], ["Zn", "1b", "1/3", "2/3", 0.492], ["Se", "1a", 0, 0, 0.3836], ["Se", "1b", "1/3", "2/3", 0.8476]], "relaxed_in": "r²SCAN+rVV10", "starting_structure": "a calculated one from the Open Quantum Materials Database"}, "values": {"host_band_gap_eV": 1.76, "stable_charges": [1, 0], "transition_levels": [{"charges": "+1/0", "above_valence_band_eV": 0.18, "below_conduction_band_eV": 1.57}], "formation_energy_with_fermi_level_at_valence_band_top_eV": {"+2": 1.26, "+1": 1.12, "0": 1.31, "-1": 3.51, "-2": 5.35}, "formation_energy_with_fermi_level_in_mid_gap_eV": 1.31, "growth_for_these_energies": {"favours_the_defect": "most", "chemical_potentials_from_elements_at_0_K_eV": {"Se": 0.0}, "in_equilibrium_with": ["the phases into which the crystal would decompose, in its place", "elemental Se"]}, "opposite_growth": {"chemical_potentials_from_elements_at_0_K_eV": {"Se": -1.45}, "in_equilibrium_with": ["the phases into which the crystal would decompose, in its place", "elemental Cd", "solid CdSe from the Materials Project"], "adds_to_formation_energy_eV": 1.45}, "unpaired_electrons": {"+1": 1, "0": 0}, "capture_of_a_carrier": {"charge_before": 1, "captures": "electron", "zero_phonon_line_eV": 1.57, "relaxation_energy_eV": 0.3, "mean_phonon_energy_meV": 19, "huang_rhys_factor": 15.5, "classical_barrier_to_nonradiative_capture_eV": 1.35, "emission_peak_if_radiative_eV": 1.27, "emission_width_at_300_K_eV": 0.3}}, "ground_state": {"method": "r²SCAN+rVV10", "program": "our DFT code", "energy_above_hull_meV_per_atom": 29, "magnetic_order": "none"}, "notes_on_the_results": {"notes": ["Aligned by the mean electrostatic potential, HSE06's valence-band top lies 0.29 eV below r²SCAN+rVV10's, and its conduction-band bottom 0.26 eV above r²SCAN+rVV10's, whose gap is 1.21 eV with the supercell's settings. Unless it is said below, a deep level stays put while those edges move, so its depth changes by that edge's shift.", "No negative state was found to be stable in the gap (though the crossing (0/−1) lies only 0.45 eV inside the conduction band).", "At a charge of 0, it has 1 Zn at 2.38 Å, 1 Se at 2.39 Å and 1 Cd at 2.72 Å, and one Se atom has moved 1.2 Å away from it. At a charge of +1, with one unpaired electron and 63% of the atoms' spin on two Se, it has 1 Se at 2.33 Å, 1 Zn at 2.43 Å and 1 Cd at 2.83 Å, and one Se atom has moved 1.1 Å away from it.", "At a charge of +2 it or the atoms near it can rearrange, but the best such structure that was found misses being stable by 0.14 eV where it comes nearest: it has 2 Se at 2.38 to 2.41 Å and 1 Zn at 2.51 Å, and 2 Se atoms have moved 0.8 to 1.0 Å off their sites.", "These energies put the crystal 29 meV per atom above its competing phases of other formulas, which is within the functional's error, so it is taken as level with them, which narrows the chemical potentials' range or fixes them.", "At a charge of +1 the defect can capture an electron from the conduction-band bottom, which frees 1.57 eV. The atoms then move, by 5.4 amu^½ Å in mass-weighted distance, and give 0.30 eV to phonons, so the emission peaks at 1.27 eV. Of that relaxation, 0.09 eV is the correction for the cell's size, mostly for the ions' polarisation beyond it. The motion and its forces are only those within the cell. By the forces that set off that motion, the phonons' mean energy is 19 meV, and so the Huang–Rhys factor is 16. That makes the band 0.18 eV wide at half its height in the cold, and 0.30 eV at 300 K. The two states' parabolas cross 1.4 eV up, which is the classical barrier to capture without light. Any error in HSE06's gap passes into these energies. Stiff modes rule the phonons' mean energy, so the Huang–Rhys factor is a lower bound. In our tests in GaN, this method's emission peaks were 0.15 to 0.9 eV too low.", "The level (+1/0) lies inside r²SCAN's own valence band, and would leave the gap if it moved with that edge to HSE06's. Each charge's spin was chosen at a k-point that splits degenerate levels, and in PBEsol unless another came close there, so a higher one may be the true one. Only its likeliest places were calculated, so a lower one may have been missed. Only the nearest neighbours are listed, so longer bonds may be left out.", "The remaining notes are on the crystal's structure and ground state.", "Another structure of this formula, one built by analogy in space group I-42d, lies 25 meV per atom below the crystal."], "on_the_method": {"known_error": "This sort of defect wasn't checked systematically, but donors' levels deeper than 0.1 eV were 0.4 eV from measured ones on average, and anion vacancies' 0.6 eV; formation energies were 0.5 eV off for Schottky and Frenkel pairs, nearly all in halides, and a like calculation of neutral oxygen vacancies was 0.8 eV off."}}, "run_times": {"this_property": ["Our DFT code, r²SCAN single point, 2 runs (4 atoms): 5 s (144 k-points) and 8 s (450 k-points) on 4 vCPUs (AMD EPYC).", "Our DFT code, r²SCAN single point with band energies, 2 runs (4 atoms, 144 k-points): 7 s (bands at 4 k-points) and 10 s (bands at 82 k-points) on 4 vCPUs (AMD EPYC).", "Our DFT code, HSE06 single point (4 atoms, 196 k-points): 22 s on 16 vCPUs (Intel Xeon).", "Our DFT code, r²SCAN single point with band energies (4 atoms, 240 k-points, bands at 4 k-points): 9 s on 4 vCPUs (Intel Xeon).", "Our DFT code, r²SCAN DFPT Γ-point phonons, permittivity and Born charges with their ground state (4 atoms, 288 k-points, 648-point k-mesh for the density and further k-points of its own for the field's response): 41 s on 16 vCPUs (Intel Xeon).", "pydefect, finite-size charge corrections, 18 runs: 2 to 3 s each on 4 vCPUs (Intel Xeon), summing to 39 s.", "Its runs, timed or not, include those on the perfect crystal, and any on an element, but not those behind its hull of competing phases."]}}